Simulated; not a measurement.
{"formula": "Pd6Cu5S", "space_group": "Immm", "property": "plasma frequency and Fermi velocity", "method": {"name": "r²SCAN", "program": "The DFT code and BoltzTraP2 26.3.1", "known_error": "In our tests on 28 metals, its plasma frequencies missed the measured ones by 13% in the median and were mostly too high, most of all in the magnets Fe and FeSn, at 1.7 and 2.6 times the measured."}, "notes": ["BoltzTraP2 interpolated the bands from 560 irreducible k-points. The sums over the Fermi surface are at 300 K, without spin–orbit coupling. The plasma frequency is Drude's, unscreened. All electrons are taken to have one mean free path λ, which isn't calculated. Correlations that make electrons heavier are left out."], "structure": {"cell": {"a": 4.101, "b": 6.447, "c": 12.194}, "sites": [["Pd", "4g", 0, 0.2701, 0], ["Pd", "8l", 0, 0.2326, 0.3399], ["Cu", "2b", 0, 0.5, 0.5], ["Cu", "4i", 0, 0, 0.1607], ["Cu", "4j", 0.5, 0, 0.3078], ["S", "2c", 0.5, 0.5, 0]], "relaxed_in": "r²SCAN", "starting_structure": "a calculated one from the Alexandria database"}, "values": {"plasma_frequency_eV": 3.06, "rms_fermi_velocity_1e5_m_per_s": 3.74, "resistivity_times_mean_free_path_1e-16_ohm_m2": 20.5, "lowest_plasma_frequency_eV": 2.84, "highest_plasma_frequency_eV": 3.27, "resistivity_times_mean_free_path_along_best_axis_1e-16_ohm_m2": 18.4, "resistivity_times_mean_free_path_along_worst_axis_1e-16_ohm_m2": 22.8}, "ground_state": {"method": "r²SCAN", "program": "dft", "energy_above_hull_meV_per_atom": 59, "magnetic_order": "none"}, "notes_on_the_results": {"notes": ["The plasma frequency is 3.27 eV along b, 3.06 along a and 2.84 along c, with a root mean square of 3.06. On their own k-mesh, these sums have 0.35 states per eV and atom at the Fermi level.", "The resistivity times λ is 18.4 × 10⁻¹⁶ Ω m² along b, 20.9 along a and 22.8 along c, with a harmonic mean of 20.5."]}, "run_times": {"this_property": ["r²SCAN single point with band energies, 5 runs (12 atoms, 300 k-points): from 10 s (bands at 221 k-points) to 22 s (bands at 320 k-points) on 16 vCPUs (AMD EPYC), summing to 82 s.", "BoltzTraP2, band interpolation and Boltzmann transport, 3 runs (12 atoms, 5 bands): from 3 s (93 irreducible k-points) to 5 s (560 irreducible k-points) on 4 vCPUs (AMD EPYC), summing to 12 s.", "Together these used 23 vCPU-minutes."]}}